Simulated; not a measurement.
{"formula": "Ge(SO4)2", "space_group": "C2/c", "property": "band gap under pressure", "method": {"name": "r²SCAN+rVV10, from cells of slightly less and more volume with the shape and atoms relaxed, at 0 K", "program": "dft", "known_error": "In our tests of r²SCAN on nine mostly stiff crystals without moments, the gap's dE/d ln V was on average 1.0 eV from the measured one and its dE/dP 7 meV per GPa, though a soft crystal's error per GPa can be many times that."}, "notes": ["Its molecules, chains or layers are only weakly bound to one another, so the modulus, and any slope per GPa, is rough.", "The remaining notes are on the crystal's structure and ground state.", "The gap in r²SCAN+rVV10 is typically 20 to 30% too narrow, by our tests."], "caution": "Some of these results are doubtful; see the notes after them.", "values": {"gap_slope_with_pressure_meV_per_GPa": null, "gap_slope_with_log_volume_eV": null, "least_direct_gap_slope_with_log_volume_eV": 0.83, "hydrostatic_bulk_modulus_GPa": 12.3}, "structure": {"cell": {"a": 12.419, "b": 6.694, "c": 8.568, "beta": 127.56}, "sites": [["Ge", "4e", 0, 0.0124, 0.25], ["S", "8f", 0.0892, 0.2385, 0.5446], ["O", "8f", 0.0532, 0.2194, 0.1474], ["O", "8f", 0.0869, 0.1871, 0.7147], ["O", "8f", 0.1536, 0.0632, 0.511], ["O", "8f", 0.1535, 0.4249, 0.5804]], "relaxed_in": "r²SCAN+rVV10", "starting_structure": "a calculated one from the Alexandria database"}, "ground_state": {"method": "r²SCAN+rVV10", "program": "dft", "energy_above_hull_meV_per_atom": 67, "band_gap_eV": 4.8, "magnetic_order": "none"}, "notes_on_the_results": {"notes": ["With 2% less and more volume (steps of 0.02 in ln V), and the shape and atoms relaxed, the pressure changes by +0.27 and −0.22 GPa, which is a bulk modulus of 12.3 GPa. Each 1% of volume changes a by 0.24%, b by 0.53% and c by 0.01%, and the angles too.", "The r²SCAN+rVV10 gap changes by −7 meV when squeezed and by −4 meV when stretched. Those make no single slope. The squeezed side alone gives a dE/d ln V of 0.34 eV and the stretched side −0.19, and neither counts as a result.", "The least direct gap changes by −17 meV when squeezed and by +16 meV when stretched, so its dE/d ln V is 0.83 eV and its dE/dP is −67.8 meV per GPa.", "A slope of under 1 eV in the volume is within the method's error, so even its sign is unsure.", "The remaining notes are on the crystal's structure and ground state.", "The crystal lies 67 meV per atom above another structure of this formula, one from our own calculations in space group P-3, whose strongest bonds, judged by their lengths, form layers."]}, "run_times": {"this_property": ["r²SCAN+rVV10 relaxation in a fixed cell, 7 runs (22 atoms, 144 k-points): from 11 s (1 step) to 44 s (6 steps) on 16 vCPUs (AMD EPYC), summing to 2.8 min.", "r²SCAN+rVV10 single point with band energies, 3 runs (22 atoms, 36 k-points): from 8 s (bands at 53 k-points) to 9 s (bands at 52 k-points) on 16 vCPUs (AMD EPYC), summing to 26 s.", "Together these used 52 vCPU-minutes."]}}